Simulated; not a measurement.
{"formula": "Ba4Fe3O10", "space_group": "I4/mmm", "property": "magnetic moments under pressure", "method": {"name": "r²SCAN+U (U = 2.5 eV on Fe), from cells of slightly less and more volume with the shape and atoms relaxed, at 0 K", "program": "dft", "known_error": "In our tests of r²SCAN on three strongly magnetic metals, the net moment's fall with pressure was within 12% of the measured one in two of them, but three times too small in YFe₂, and in 29 crystals whose d ln m/d ln V was 1 or more, another meta-GGA found no magnetic order in half, and typically differed by a factor of two in the rest."}, "notes": ["The remaining notes are on the crystal's structure and ground state.", "r²SCAN+U can choose the wrong magnetic order, or give one to a crystal that really has none."], "caution": "The crystal's structure or ground state is in some doubt; see the notes after the results.", "structure": {"cell": {"a": 3.98, "c": 28.997}, "sites": [["Ba", "4e", 0, 0, 0.2991], ["Ba", "4e", 0, 0, 0.4321], ["Fe", "2a", 0, 0, 0], ["Fe", "4e", 0, 0, 0.137], ["O", "4c", 0, 0.5, 0], ["O", "4e", 0, 0, 0.0708], ["O", "4e", 0, 0, 0.2028], ["O", "8g", 0, 0.5, 0.1375]], "relaxed_in": "r²SCAN+U (U = 2.5 eV on Fe)", "starting_structure": "a calculated one from the Alexandria database"}, "values": {"log_moment_slope_with_log_volume": 0.21, "hydrostatic_bulk_modulus_GPa": 121}, "ground_state": {"method": "r²SCAN+U", "program": "dft", "energy_above_hull_meV_per_atom": 24, "magnetic_order": "ferromagnetic"}, "notes_on_the_results": {"notes": ["With 2% less and more volume (steps of 0.02 in ln V), and the shape and atoms relaxed, in the same magnetic order, the pressure changes by +2.58 and −2.26 GPa, which is a bulk modulus of 121 GPa. Each 1% of volume changes a by 0.30% and c by 0.40%.", "The integral of the spin density's size, which is 0.76 μB per atom, changes by −0.42% when squeezed and by +0.41% when stretched, so d ln m/d ln V is 0.21. The net moment changes by 0.000 and +0.002 μB per formula unit.", "The remaining notes are on the crystal's structure and ground state.", "Another structure of this formula, one built by analogy with a form of Ba₄Ru₃O₁₀, in space group Cmce, lies 10 meV per atom below the crystal.", "The Fe ions lie on a symmetry axis and, by a rough count from the net moment, may have their d level partly filled, and no run started from a Jahn–Teller distortion that alternates from ion to ion. So r²SCAN+U could have missed a gap that needs such a distortion, or an order of the orbitals or charges.", "The crystal comes out as a metal with its U, which suits insulators: a U favours moments, and an order of charges or orbitals that would open a gap can be missed."]}, "run_times": {"this_property": ["r²SCAN+U relaxation in a fixed cell, 5 runs (17 atoms, 400 k-points, spin-polarised): from 54 s (3 steps) to 2.3 min (4 steps) on 16 vCPUs, summing to 6.7 min."]}}